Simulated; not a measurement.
{"film": "amorphous InGaZnO₄ (cooled at 270 K/ps)", "defect": "an oxygen vacancy", "method": "Plane-wave PAW DFT in VASP 6.6.1, with the potentials In_d, Ga_d_GW, Zn, O and H, at 450 eV, in a periodic amorphous cell of about 72 metal atoms, made self-consistent at the one k-point (¼, ¼, ¼). Each run begins with a rough one in PBEsol, which in a charged cell gives a BRMIX warning, as it starts from neutral atoms. Every run is a single point at a structure that r²SCAN relaxed in our DFT code, in a cell that a learned potential had quenched. A defect's structure is a minimum from a search about one site. It needn't be the lowest there, nor its charge the stable one. The cell has one defect for about 100 O, and a uniform background cancels any charge. Its O are matched to the perfect film's by the least movement, which also names any vacant site, and a distance from the defect is from the nearest of that site and its H. r²SCAN and LAK are meta-GGAs, and HSE06 is a screened hybrid. A quadrupole coupling, as NMR sees it, is C_Q = eQV_zz/h, where V_zz is the largest principal value in size of the electric field gradient at the nucleus, with the atoms at rest and no spin. η is that tensor's asymmetry, from 0 to 1, and near 1 the sign of C_Q means little. Q is 2.85783 for ²H, −25.58 for ¹⁷O, 772 for ¹¹⁵In, 107 for ⁷¹Ga and 122 for ⁶⁷Zn, in mb (Pyykkö, Mol. Phys. 116, 1328, 2018), the last good to 8%. The cores are frozen, so their polarisation is left out. The atoms described are any H, any hydroxyl's O, the nearest metal to any H on metal and, where electrons are trapped, the nearby metal or pair of metals whose spheres gain most s electrons in r²SCAN. Beside an H, those must also match the metals that hold the electrons in our DFT code. If that leaves no O or no metal, the most changed one is added, which is that within 4 Å whose 1s level the defect moves most, up or down. In, Ga and Zn count as bonded to O within 2.65, 2.35 and 2.5 Å, and to H within 2.45, 2.2 and 2.25, and H to O within 1.3.", "film's_making": "The film is modelled by 8 cubic, periodic and stoichiometric cells of 168 atoms, with no surface and no hydrogen of their own. A learned potential cooled each from a melt, at 270 K/ps from 1,900 to 700 K, at no pressure. r²SCAN relaxed the cells to zero pressure, though a cube keeps a shear stress of about 1 GPa, and aged them: it put a vacancy (neutral, and +2) or a proton at each O, or a hydride beside each metal atom, relaxed, undid that and relaxed again, and kept any form that was over 0.04 eV lower with no O–O or metal–metal bond. A wider search can still find lower ones. A sputtered or ALD film isn't made so, and its structure may differ.", "known_errors": "Against PySCF's r²SCAN with all electrons in 11 small molecules, the gradients at In, Ga and Zn were on average 10 to 12% too small with the usual potentials, and 2 to 4% with semicore ones, which free the next s and p shells. With either they were about 4% too small at O, and 3% too large at H. In four cells of amorphous InGaZnO₄, semicore potentials raised In's by 10%, Ga's by 9% and Zn's by 4%. No value here is corrected for that. In five defects' cells with the usual potentials, a cutoff of 600 eV or four k-points moved an element's in r²SCAN by under 1% on average. No larger cell was tried, and no second code has repeated a film.", "lab_check": "Against seven measured couplings of Zn, Ga and O in crystalline oxides and hydroxides, r²SCAN's median miss was 20%, which misses our bar of 15%, LAK's 20% and HSE06's 18%. r²SCAN's were 20 to 26% too small at three Ga, 43% at the one Zn, and up to 17% too large at three O. With semicore potentials, which we tried afterwards, its median miss was 18%. We found none at In or H, or in a film.", "series": "Quadrupole couplings: oxygen vacancies in amorphous InGaZnO₄ (cooled at 270 K/ps)", "cell": {"name": "cell 3, site 91", "atoms_with_no_defect": "In24 Ga24 Zn24 O96", "side_Å": 13.01, "film's_density_g/cm³": 5.75}, "charge": "+2", "metals_about_the_vacant_site_in_the_perfect_film": "InGaZn2", "atoms_within_4_Å_of_the_defect_or_described_below,_by_their_numbers_in_this_cell,_xyz_in_Å": "the vacant site: 0.00 0.00 0.00; O 140: -0.02 1.21 -1.47; In 15: 1.53 0.10 1.81; Zn 57: 1.79 -0.92 -1.34; O 81: 0.19 -1.52 2.14; Ga 37: -1.49 2.02 -0.79; O 151: 0.44 -2.38 -1.07; O 114: 2.44 -1.24 0.48; Zn 70: -0.40 0.00 -2.99; O 131: -2.84 1.18 0.06; O 150: 2.18 1.87 1.11; Zn 64: 1.14 -2.82 0.88; O 72: 2.60 0.78 -1.66; O 75: -0.96 2.98 0.74; Zn 66: -1.65 -2.51 -1.18; O 110: -1.89 -1.00 -2.46; Ga 25: 1.49 2.24 -1.97; O 89: 0.24 1.06 3.25; O 116: -2.42 -2.45 0.58; O 90: -2.27 0.03 2.74; In 17: -1.38 2.11 2.57; In 0: -3.49 -0.64 0.95; Ga 44: -0.80 -0.90 3.55", "nuclei": [{"nucleus": "¹⁷O of atom 150", "is": "the most changed O within 4 Å", "neighbours_(and_how_many_O_each_metal_has)": "Zn at 1.89 Å (4 O), Zn at 1.95 Å (5 O), In at 2.02 Å (5 O)", "from_the_defect_Å": 3.09, "in_the_perfect_film": "Zn at 1.84 Å (3 O), Zn at 1.94 Å (5 O), In at 2.03 Å (6 O)", "moved_from_there_Å": 0.16, "in_the_perfect_film_in_r²SCAN": {"C_Q_MHz": 4.09, "η": 0.64}, "C_Q_MHz": {"r²SCAN": 3.84, "LAK": 3.55, "HSE06": 3.99}, "η": {"r²SCAN": 0.66, "LAK": 0.7, "HSE06": 0.68}}, {"nucleus": "⁶⁷Zn of atom 57", "is": "the most changed metal within 4 Å", "neighbours": "O at 1.91, 1.96, 2.00 and 2.08 Å; nearest metal Zn at 2.89 Å", "from_the_defect_Å": 2.42, "in_the_perfect_film": "O at 1.92, 1.99, 2.01, 2.17 and 2.24 Å; nearest metal Zn at 2.97 Å", "moved_from_there_Å": 0.28, "in_the_perfect_film_in_r²SCAN": {"C_Q_MHz": -25.9, "η": 0.37}, "C_Q_MHz": {"r²SCAN": 28.7, "LAK": 29.2, "HSE06": 29.5}, "η": {"r²SCAN": 0.81, "LAK": 0.8, "HSE06": 0.85}}], "other_atoms_within_4_Å": {"columns": "the atom (and its neighbours), its distance from the defect in Å, C_Q in MHz in the perfect film in r²SCAN, the same here in r²SCAN, LAK and HSE06, and η here in r²SCAN", "rows": ["O 140 (Ga2Zn) 1.91 5.58 4.14 3.83 4.31 0.20", "In 15 (5 O, was 6 O) 2.37 234 324 319 344 0.65", "O 81 (InGaZn, was In2GaZn) 2.63 5.24 4.90 4.40 5.19 0.51", "Ga 37 (4 O) 2.63 -15.5 -20.0 -20.0 -20.7 0.64", "O 151 (GaZn3) 2.65 -1.73 2.08 2.01 2.15 0.44", "O 114 (In2Zn2) 2.78 -2.33 2.48 2.34 2.64 0.64", "Zn 70 (3 O, was 4 O) 3.02 44.9 51.9 53.0 52.7 0.52", "O 131 (In2Ga) 3.08 4.14 4.77 4.48 4.99 0.49", "Zn 64 (5 O) 3.17 -24.2 -23.6 -24.0 -24.5 0.30", "O 72 (GaZn3) 3.18 2.03 2.37 2.25 2.43 0.62", "O 75 (InGa2) 3.21 5.64 5.27 4.92 5.45 0.47", "Zn 66 (4 O) 3.23 -18.9 -20.3 -20.6 -21.1 0.38", "O 110 (InZn3) 3.26 1.42 2.25 2.17 -2.28 0.99", "Ga 25 (4 O) 3.34 -16.2 26.8 26.9 27.9 0.48", "O 89 (In2Ga2) 3.42 3.20 3.70 3.50 3.84 0.91", "O 116 (In2Zn) 3.49 5.39 5.89 5.39 6.15 0.19", "O 90 (In3Ga) 3.56 -2.49 -2.36 -2.23 -2.44 0.58", "In 17 (5 O) 3.60 -214 -207 205 218 1.00", "In 0 (6 O) 3.67 -94 97 97 102 0.06", "Ga 44 (5 O) 3.75 -9.2 11.9 12.1 12.3 0.96"]}, "run_times": ["r²SCAN ground state, with core levels and field gradients, in VASP, 2 runs (167 to 168 atoms): 558 to 626 s each on 16 vCPUs (AMD EPYC).", "LAK ground state, with core levels and field gradients, in VASP (167 atoms): 1,039 s on 16 vCPUs (AMD EPYC).", "HSE06 ground state, with core levels and field gradients, in VASP (167 atoms): 3,130 s on 16 vCPUs (AMD EPYC)."]}